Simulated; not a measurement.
{"formula": "YBiO3", "space_group": "R3c", "property": "piezoelectric response", "method": {"name": "r²SCAN, from the Berry phases and stresses of strained cells, the Born charges and the vibrations at Γ, at 0 K", "program": "dft", "known_error": "In our tests of r²SCAN on three crystals like wurtzite, d₃₃ was 2 to 20% from the measured one, and a soft crystal's coefficients, or those whose electrons' and atoms' parts largely cancel, can be much further off."}, "notes": ["The coefficients are the independent ones of one domain, in Voigt's notation, with x along a and y in the plane of a and b. e is for a held strain, and d for a free crystal.", "The values leave out spin–orbit coupling.", "The remaining notes are on the crystal's structure and ground state.", "With spin–orbit coupling a gap in r²SCAN is usually too narrow, so it needn't be nearer the real one than the gap without."], "caution": "The crystal's structure or ground state is in some doubt; see the notes after the results.", "structure": {"cell": {"a": 6.055, "c": 15.025}, "sites": [["Y", "6a", 0, 0, 0], ["Bi", "6a", 0, 0, 0.2119], ["O", "18b", 0.0464, 0.2907, 0.1118]], "relaxed_in": "r²SCAN", "starting_structure": "a calculated one from the Materials Project"}, "values": {"largest_longitudinal_e_C_per_m2": 3.87, "largest_longitudinal_d_pC_per_N": 93.4, "largest_shear_d_pC_per_N": 169, "size_of_hydrostatic_d_pC_per_N": 54.5, "largest_longitudinal_g_mV_m_per_N": 166, "largest_thickness_coupling_k2_percent": 51.1, "largest_shear_thickness_coupling_k2_percent": 49.9, "largest_clamped_film_e31f_C_per_m2": 4.03, "largest_harvesting_figure_GPa": 41.8, "e_C_per_m2": {"e15": -1.83, "e22": -1.61, "e31": -3.17, "e33": -1.87}, "d_pC_per_N": {"d15": -124, "d22": -57.3, "d31": -17.4, "d33": -19.8}, "elastic_constants_GPa": {"C11": 112, "C12": 54.8, "C13": 14.2, "C33": 69.5, "C44": 27.0, "C14": 13.3}}, "ground_state": {"method": "r²SCAN", "program": "dft", "energy_above_hull_meV_per_atom": 65, "magnetic_order": "none"}, "notes_on_the_results": {"notes": ["The longitudinal e is largest in size along (x, y, z) = (0.00, 0.83, 0.56), at −3.87 C/m². Of that, +0.13 comes from the electrons with the atoms held, and −4.00 from the atoms' shifts.", "A plate's most nearly longitudinal thickness vibration has a coupling k² of up to 51.1%, with the plate's normal along (x, y, z) = (0.00, 0.71, 0.70). Along it, the static permittivity with the cell held is 23.4, and the stiffness against stretching is 66 GPa. A shear thickness vibration's k² is up to 49.9%, with the normal along (x, y, z) = (0.46, 0.87, 0.18). Its motion is along (x, y, z) = (0.82, −0.29, −0.50), with an e of 2.10 C/m² in size and a stiffness at zero field of 19.5 GPa. The static permittivity along that normal is 25.7.", "In a film that its substrate holds in the plane, the transverse coefficient e₃₁,f, which is the charge on its faces for a stretch in the plane, is up to 4.03 C/m² in size, with the film's normal along (x, y, z) = (0.00, −0.99, 0.10). With that normal, e₃₁,f is −4.03 C/m² for a stretch along (x, y, z) = (1.00, 0.00, 0.00), against +0.08 for one across that. Of the −4.03, −0.03 comes from the electrons with the atoms held, and −4.00 from the atoms' shifts. The harvesting figure e₃₁,f²/ε is up to 41.8 GPa, with the normal along (x, y, z) = (0.00, −0.97, 0.22), where e₃₁,f is 3.96 C/m² in size and the film's relative permittivity is 42.3.", "In size, the largest longitudinal d is 93.4 pC/N, along (x, y, z) = (0.00, 0.89, 0.45). The largest voltage coefficient g of a plate with electrodes on its faces, which is d over the free crystal's permittivity, both along its normal, is 166 mV m/N, along (x, y, z) = (0.00, 0.82, 0.57). The largest shear coefficient of any cut is 169 pC/N in size, with the field along a, and the shear in a plane that contains the field. The hydrostatic coefficient, which is the polarisation that an equal pressure on all sides gives, is 54.5 pC/N in size. For a field along the polar axis, in whichever sense gives the larger result, the least of the three principal strain coefficients is 17.4 pC/N, so the crystal swells in every direction.", "The remaining notes are on the crystal's structure and ground state.", "Another structure of this formula, one built by analogy in space group C2/c, lies 14 meV per atom below the crystal.", "Without spin–orbit coupling, a wide gap in r²SCAN of an oxide of Bi is typically within about 10% of the measured edge of absorption."]}, "run_times": {"this_property": ["r²SCAN DFPT Γ-point phonons, permittivity and Born charges with their ground state (10 atoms, 4×4×4 k-mesh, further k-points of its own for the field's response): 20 s on 16 vCPUs (AMD EPYC).", "r²SCAN single point with Berry-phase polarisation, 5 runs (10 atoms, 4×4×4 k-mesh): 10 to 20 s each on 4 vCPUs (AMD EPYC), summing to 84 s.", "Together these used 11 vCPU-minutes."]}}